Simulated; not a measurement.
{"formula": "BaMn(SeO4)2", "space_group": "R-3", "property": "phonon spectrum", "method": {"name": "harmonic phonons by finite displacements in r²SCAN+U", "program": "The DFT code for the forces and phonopy 4.13 for the interpolation, with our own scripts for the force constants and sums", "known_error": "In our tests of r²SCAN on magnetic insulators, mostly with a U, the highest optical frequency at Γ, without any longitudinal shift, was typically 1% from the measured one and at worst 35% (17 crystals), and the entropy, which lacks the spins' part, up to 22% too low (4)."}, "notes": ["The force constants are from frozen waves at 8 distinct wavevectors, on a superlattice that is at least 19 Å across.", "The LO–TO splitting is from Born charges and ε∞ found by perturbation theory with PBEsol+U, on the crystal as relaxed in PBEsol+U, with a U of 3.9 eV on Mn, so the longitudinal modes and the highest frequency are less sure than the rest.", "The optical frequencies at Γ are without the shift of the longitudinal modes.", "The sums over the modes are given whether or not the crystal survives to each temperature, and leave out anharmonicity, thermal expansion and the spins' part.", "An instability between the calculated wavevectors could be missed, as could a weak one to a uniform strain.", "The Debye temperature is that of a Debye spectrum with the same mean frequency, and can lie far from the usual one, which rests on the sound waves.", "The dispersion's lines are in the reciprocal axes of the conventional cell, and run from Γ up to the wave that doubles the primitive cell. A point with * is interpolated, which is least sure for the lowest branches, and can make a real mode imaginary. At ζ = 0 the longitudinal modes have their shift for that direction.", "Wavevectors q are in the reciprocal axes of the conventional cell.", "The remaining notes are on the crystal's structure and ground state.", "In our tests on oxides of divalent Mn or Ni, the gap in r²SCAN with a U was mostly too narrow, by up to 1.8 eV.", "r²SCAN+U can choose the wrong magnetic order, or give one to a crystal that really has none."], "caution": "The crystal's structure or ground state is in some doubt; see the notes after the results.", "structure": {"cell": {"a": 5.106, "c": 22.674}, "sites": [["Ba", "3a", 0, 0, 0], ["Mn", "3b", 0, 0, 0.5], ["Se", "6c", 0, 0, 0.2447], ["O", "6c", 0, 0, 0.3176], ["O", "18f", 0.0025, 0.3107, 0.2239]], "relaxed_in": "r²SCAN+U (U = 1.7 eV on Mn)", "starting_structure": "a calculated one from the Alexandria database"}, "values": {"has_imaginary_modes": false, "highest_frequency_cm-1": 909, "optical_frequencies_at_gamma_cm-1": [85, 85, 96, 107, 107, 114, 114, 136, 169, 181, 181, 192, 192, 259, 268, 332, 332, 353, 353, 384, 424, 424, 426, 427, 427, 830, 831, 844, 846, 846, 850, 850, 888], "highest_longitudinal_frequency_at_gamma_cm-1": 904, "frequencies_at_zone_boundary_cm-1": {"q = (0, 1/2, 1)": [50, 63, 68, 89, 93, 102, 109, 121, 125, 142, 150, 155, 162, 176, 199, 203, 206, 259, 339, 341, 348, 360, 392, 401, 427, 437, 440, 452, 828, 830, 846, 851, 851, 860, 874, 908], "q = (0, 0, 3/2)": [54, 54, 58, 58, 67, 84, 108, 108, 141, 141, 143, 143, 145, 183, 203, 203, 257, 276, 342, 342, 347, 347, 417, 417, 427, 433, 433, 438, 831, 832, 846, 846, 850, 850, 888, 895], "q = (1/2, 0, 1/2)": [61, 67, 82, 84, 90, 107, 110, 125, 133, 142, 147, 153, 156, 165, 192, 203, 212, 261, 336, 337, 353, 355, 397, 403, 429, 432, 434, 462, 829, 830, 850, 851, 854, 861, 875, 903]}, "dispersion_cm-1": {"(ζ, 0, 0)": {"ζ = 0": [0, 0, 0, 85, 92, 96, 107, 114, 114, 116, 136, 169, 181, 181, 192, 232, 259, 268, 332, 337, 353, 353, 384, 424, 426, 427, 427, 460, 830, 831, 844, 847, 847, 850, 888, 904], "ζ = 3/4": [39, 46, 61, 91, 95, 101, 108, 115, 130, 137, 143, 151, 167, 176, 195, 199, 243, 255, 336, 344, 348, 355, 395, 412, 424, 431, 437, 458, 830, 831, 845, 848, 855, 860, 874, 904], "ζ = 3/2": [50, 63, 68, 89, 93, 102, 109, 121, 125, 142, 150, 155, 162, 176, 199, 203, 206, 259, 339, 341, 348, 360, 392, 401, 427, 437, 440, 452, 828, 830, 846, 851, 851, 860, 874, 908]}, "(ζ, ζ, 0)": {"ζ = 0": [0, 0, 0, 85, 92, 96, 107, 114, 114, 116, 136, 169, 181, 181, 192, 232, 259, 268, 332, 337, 353, 353, 384, 424, 426, 427, 427, 460, 830, 831, 844, 847, 847, 850, 888, 904], "ζ = 1/3*": [57, 70, 71, 90, 97, 104, 108, 124, 127, 144, 149, 153, 153, 171, 180, 205, 236, 238, 335, 341, 349, 358, 397, 398, 431, 433, 440, 457, 829, 829, 848, 850, 863, 866, 869, 901], "ζ = 1/2": [50, 63, 68, 89, 93, 102, 109, 121, 125, 142, 150, 155, 162, 176, 199, 203, 206, 259, 339, 341, 348, 360, 392, 401, 427, 437, 440, 452, 828, 830, 846, 851, 851, 860, 874, 908]}, "(0, 0, ζ)": {"ζ = 0": [0, 0, 0, 85, 85, 107, 107, 114, 114, 122, 136, 180, 181, 181, 192, 192, 259, 277, 332, 332, 353, 353, 424, 424, 426, 427, 427, 435, 831, 832, 847, 847, 850, 850, 888, 892], "ζ = 3/4*": [29, 29, 40, 76, 76, 104, 107, 107, 123, 123, 144, 165, 165, 181, 199, 199, 258, 276, 336, 336, 351, 351, 419, 419, 426, 431, 431, 436, 831, 832, 846, 846, 850, 850, 887, 894], "ζ = 3/2": [54, 54, 58, 58, 67, 84, 108, 108, 141, 141, 143, 143, 145, 183, 203, 203, 257, 276, 342, 342, 347, 347, 417, 417, 427, 433, 433, 438, 831, 832, 846, 846, 850, 850, 888, 895]}}, "density_of_states": {"bin_width_cm-1": 50, "percent_of_modes": [2, 13, 16, 11, 5, 3, 8, 6, 11, 3, 0, 0, 0, 0, 0, 0, 9, 10, 3]}, "mean_frequency_cm-1": 368, "mean_frequency_by_element_cm-1": {"Ba": 80, "Mn": 182, "Se": 335, "O": 436}, "debye_temperature_of_the_mean_frequency_K": 706, "widest_gap_cm-1": 366, "branch_groups": [{"branches": 18, "range_cm-1": [0, 277], "kinetic_energy_percent": {"O": 48, "Se": 20, "Ba": 17, "Mn": 16}}, {"branches": 4, "range_cm-1": [332, 360], "kinetic_energy_percent": {"O": 97}}, {"branches": 6, "range_cm-1": [384, 462], "kinetic_energy_percent": {"O": 81, "Se": 18}}, {"branches": 2, "range_cm-1": [828, 832], "kinetic_energy_percent": {"O": 99}}, {"branches": 6, "range_cm-1": [842, 909], "kinetic_energy_percent": {"O": 79, "Se": 21}}], "zero_point_energy_meV_per_atom": 68.5, "vibrational_free_energy_meV_per_atom": {"50 K": 68, "100 K": 66, "200 K": 53, "298 K": 33, "600 K": -64, "1000 K": -247}, "vibrational_entropy_J_per_K_mol_atoms": {"50 K": 2.5, "100 K": 7.4, "200 K": 16.2, "298 K": 23.1, "600 K": 37.7, "1000 K": 49.7}, "isochoric_heat_capacity_J_per_K_mol_atoms": {"50 K": 4.8, "100 K": 9.8, "200 K": 15.5, "298 K": 18.7, "600 K": 22.7, "1000 K": 24.1}, "isochoric_specific_heat_at_298_K_J_per_g_K": 0.469, "mean_on_site_force_constant_N_per_m": {"Ba": 64, "Mn": 128, "Se": 944, "O": 254}, "rms_displacement_along_one_axis_at_298_K_Å": {"Ba": 0.11, "Mn": 0.097, "Se": 0.088, "O": 0.117}, "rms_displacement_along_one_axis_at_0_K_Å": {"Ba": 0.042, "Mn": 0.046, "Se": 0.038, "O": 0.065}, "rms_displacement_by_axis_at_298_K_Å": {"Ba": {"c": 0.12, "perpendicular to c": 0.105}, "Mn": {"c": 0.102, "perpendicular to c": 0.095}, "Se": {"c": 0.098, "perpendicular to c": 0.083}, "O": {"c": 0.127, "perpendicular to c": 0.111}}}, "ground_state": {"method": "r²SCAN+U", "program": "dft", "energy_above_hull_meV_per_atom": 52, "magnetic_order": "ferromagnetic", "kind_of_order_is_decided_in_this_method": false}, "notes_on_the_results": {"notes": ["The zone's boundary is listed only where a wave doubles the cell. The softest mode there has 53% of its kinetic energy on Ba, 21% on Se and 17% on O. Ba moves furthest.", "The forces are those of its calculated ferromagnetic order at 0 K.", "The remaining notes are on the crystal's structure and ground state.", "The magnetic order is undecided, since the lowest states are too close to rank with confidence.", "The gap depends on the order: in r²SCAN+U and on the same k-points, another state, with opposed spins and no net moment, has a gap that is 0.12 eV wider."]}, "run_times": {"this_property": ["r²SCAN+U single point (12 atoms, 128 k-points, spin-polarised): 20 s on 4 vCPUs (AMD EPYC).", "r²SCAN+U single point, 133 runs (spin-polarised): from 11 s (12 atoms, 128 k-points) to 2.9 min (48 atoms, 32 k-points) on 16 vCPUs, summing to 2.4 h.", "PBEsol+U single point, 2 runs (12 atoms, spin-polarised): 9 s (64 k-points) and 20 s (256 k-points) on 4 vCPUs (AMD EPYC).", "PBEsol+U relaxation (12 atoms, 64 k-points, spin-polarised, 6 steps): 17 s on 4 vCPUs (AMD EPYC).", "PBEsol+U single point with band energies (12 atoms, 256 k-points, bands at 68 k-points, spin-polarised): 12 s on 16 vCPUs (AMD EPYC).", "PBEsol+U single point with band energies, 2 runs (12 atoms, 256 k-points, spin-polarised): 21 s (bands at 15 k-points) and 24 s (bands at 25 k-points) on 4 vCPUs (AMD EPYC).", "PBEsol+U DFPT permittivity and Born charges with their ground state (12 atoms, 81 k-points, further k-points of its own for the field's response, spin-polarised): 22 s on 16 vCPUs (AMD EPYC).", "phonopy, phonon spectrum and thermal properties from given force constants (12 atoms): 6 s on 4 vCPUs (AMD EPYC).", "phonopy, phonon density of states from given force constants (12 atoms): 4 s on 4 vCPUs (AMD EPYC).", "phonopy, phonon dispersion from given force constants (12 atoms): 1 s on 4 vCPUs (AMD EPYC).", "Together these used 38 vCPU-hours."]}}